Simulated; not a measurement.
{"formula": "CsSmS2", "space_group": "R-3m", "property": "lattice thermal conductivity", "of": {"temperature_K": 600}, "method": {"name": "the phonons' Boltzmann equation with three-phonon, four-phonon and isotope scattering, and wave-like tunnelling between branches, on forces from r²SCAN+rVV10", "program": "Our DFT code, phono3py 4.13 and FourPhonon 1.3, with our own scripts for the force constants", "known_error": "In our tests near 300 K, some in PBEsol, crystals that were too anharmonic for this method or had imaginary modes came out at 0.3 to 4 times the measured value."}, "notes": ["The crystal is taken as perfectly ordered, and any mixing of its elements on one kind of site, as in a solid solution, would usually lower the conductivity, and greatly if their masses differ widely.", "The 4f levels of Sm, which scatter phonons and hold heat in a real crystal, are left out.", "Wavevectors q are in the reciprocal axes of the conventional cell.", "Our tests of these vibrations against measurement had no crystal with a partly filled 4f shell in the core.", "The remaining notes are on the crystal's structure and ground state.", "Sm is calculated as trivalent, with its 4f electrons held in the core, so their moment and levels are left out. Its PAW file is pslibrary's, regenerated with an added f projector that was set by agreement with VASP.", "Sm's empty 4f level may really lie below the conduction band, and narrow the gap.", "The gap in r²SCAN+rVV10 is usually too narrow, unless a real 4f level lies inside it."], "caution": "Some of these results are doubtful; see the notes after them.", "structure": {"cell": {"a": 4.146, "c": 24.129}, "sites": [["Cs", "3a", 0, 0, 0], ["Sm", "3b", 0, 0, 0.5], ["S", "6c", 0, 0, 0.2288]], "relaxed_in": "r²SCAN+rVV10", "starting_structure": "a calculated one from the Materials Project"}, "values": {"conductivity_W_per_m_K": null}, "ground_state": {"method": "r²SCAN+rVV10", "program": "our DFT code", "energy_above_hull_meV_per_atom": 0, "magnetic_order_without_4f_moments": "none"}, "notes_on_the_results": {"notes": ["The conductivity isn't settled, since in displacements as large as thermal motion's at 600 K the cubic forces are 30.4% of the harmonic ones, and we trust force constants of the lattice at rest only up to 30%. Its phonons' widths are on average 4.0% of their frequencies. The fitted force constants give no imaginary phonon.", "The solution itself came to 1.66 W/(m K), as a mean over directions. That and the figures below may be far off, and count as no values. In our tests, crystals that were too anharmonic mostly came out at 0.4 to 0.9 times their measured conductivities, but CuI at 4 times. The force constants were fitted to the forces in 108 randomly displaced supercells, with Born charges found by perturbation theory in our DFT code with r²SCAN.", "By direction, the solution came to 1.85 W/(m K) in the plane of a and b, and 1.28 along c.", "The heat capacity is 1.37 MJ/(m³ K). In displacements as large as classical thermal motion's, the cubic forces are 30% of the harmonic ones. The strongest bonds set that figure, which says little of a loosely held atom. Over all the modes, most of which carry little heat, the phonons' widths are on average 4.0% of their frequencies. Four-phonon collisions make 19% of the scattering of those that carry the heat.", "Half of the heat is carried by phonons below 48 cm⁻¹, and nine tenths below 110, in a spectrum that reaches 287 and whose widest gap runs from 142 to 168. Half is carried by free paths of over 11 nm, in modes that hold 2.6% of the heat capacity. Half is carried by phonons that are faster than 2.0 km/s, and half by those that live longer than 5.3 ps. These medians follow whichever modes still carry the heat, so more scattering can raise them.", "By frequency, in steps of 20 cm⁻¹ from zero, the shares of the heat are 15, 25, 22, 12, 10, 8, 2, 0 and 0%, with 5% above 180. By branch, counted from the lowest at each wavevector, the first 6 carry 24, 22, 18, 6, 18 and 7%, and the other 6 together 5%.", "These are the 8 modes with the largest shares of the heat on this mesh of 3,969 wavevectors, each with its number of equivalent wavevectors, its frequency, speed and lifetime, and their joint share: branch 3 at q = (1/21, 0, 0), ×6, 19 cm⁻¹, 4.2 km/s, 31 ps, 3.2%; branch 2 at q = (1/21, 0, 1/3), ×6, 16 cm⁻¹, 2.5 km/s, 65 ps, 2.3%; branch 3 at q = (0, 0, 1/3), ×2, 19 cm⁻¹, 4.2 km/s, 52 ps, 2.1%; branch 1 at q = (0, 1/21, 1/3), ×6, 16 cm⁻¹, 2.5 km/s, 60 ps, 2.1%; branch 2 at q = (1/21, 0, 0), ×6, 11 cm⁻¹, 2.5 km/s, 41 ps, 1.6%; branch 1 at q = (1/21, 0, 1/3), ×6, 13 cm⁻¹, 1.9 km/s, 68 ps, 1.4%; branch 3 at q = (0, 1/21, 1/3), ×6, 25 cm⁻¹, 3.8 km/s, 17 ps, 1.4%; branch 1 at q = (1/21, 1/21, 1/3), ×12, 20 cm⁻¹, 2.5 km/s, 22 ps, 1.2%. The modes nearest Γ also stand for the longer waves that the mesh misses, so their shares, and those of the lowest frequencies, depend on the mesh. The four-phonon rates are sampled at random, so the lifetime and share of a mode that is scattered mostly that way can be far off.", "It would be 31% higher without four-phonon scattering, 1% higher with one isotope of each element, and 4% lower by relaxation times, which treat every collision as resisting the flow. Tunnelling between modes gives 6% of it, or 0.09 W/(m K), which is left out of the shares of the heat above. Our own correction for the longest sound waves, which phono3py's mesh samples poorly, gives 7% of the conductivity. In grains of 100 nm, whose walls scatter every phonon, it is 1.36 W/(m K), or 82% as much. That includes 0.09 W/(m K) of tunnelling, which was calculated again with the walls' scattering added to the modes' widths. Of the heat in those grains, tunnelling aside, half is carried below 55 cm⁻¹ and nine tenths below 117, and the lowest three branches carry 58%. With tunnelling, the conductivity within such a grain is 1.57 W/(m K) along a, 1.57 along b and 0.94 along c. Tunnelling isn't calculated again for the mean values without four-phonon scattering and with one isotope of each element, but is held at 0.09 W/(m K).", "By the fitted force constants, the lowest optical mode at Γ is 59 cm⁻¹, moving the atoms mostly perpendicular to c, with 61% of its kinetic energy on Cs and 34% on Sm; and the lowest mode of the waves that double the cell, at q = (0, 0, 3/2), is 39 cm⁻¹, moving the atoms mostly perpendicular to c, with 78% of its kinetic energy on Sm and 22% on S. Under 40 cm⁻¹ the fit can be off by tens of cm⁻¹, and can hide a weak instability. A mode can be low because its atoms are heavy, so these shares needn't show which atom is held most loosely.", "A separate calculation of its harmonic spectrum, by frozen waves, found no imaginary mode at its own wavevectors."]}, "run_times": {"this_property": ["Drawing of randomly displaced supercells: 1 s on 4 vCPUs (Intel Xeon).", "Our DFT code, r²SCAN+rVV10 single point, 60 runs: from 5 s (32 atoms, 6 k-points) to 20 s (32 atoms, 24 k-points) on 16 vCPUs (AMD EPYC), summing to 10 min.", "Our DFT code, r²SCAN+rVV10 single point, 52 runs: from 8 s (16 atoms, 2×2×2 k-mesh) to 19 s (24 atoms, 2×2×2 k-mesh) on 4 vCPUs (AMD EPYC), summing to 11 min.", "Our DFT code, r²SCAN DFPT permittivity and Born charges with their ground state (4 atoms, 196 k-points, 256-point k-mesh for the field's response in a reduced basis, 672-point k-mesh for the sum of the electric susceptibility): 98 s on 4 vCPUs (AMD EPYC).", "phono3py and FourPhonon, phonon Boltzmann transport with three-phonon scattering and randomly sampled four-phonon processes, after a fit of force constants to given forces (4 atoms, 3,969 three-phonon q-points): 5.5 min on 16 vCPUs (AMD EPYC).", "Together these used 4.9 vCPU-hours."]}}